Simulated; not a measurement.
{"formula": "CaZrO3", "space_group": "Pnma", "property": "point defect", "of": {"defect": "interstitial H"}, "method": {"name": "r²SCAN supercell at one k-point, searched from several starting structures in PBEsol, corrected for its size, and set against HSE06's band edges, with the energies of the states that are stable or nearly so from a larger supercell of 200 atoms", "program": "VASP 6.6.1, with our DFT code for the band edges and the permittivity, and pydefect 0.10.1 for the correction", "known_error": "Hydrogen's levels were 0.07 eV from measured ones on average in eight semiconductors, though in wide gaps it came out deep where a shallow state is also seen; formation energies were 0.5 eV off for Schottky and Frenkel pairs, nearly all in halides, and a like calculation of neutral oxygen vacancies was 0.8 eV off; those tests had no larger supercell."}, "notes": ["Charges from +1 to −1 were calculated, in a supercell of 80 atoms whose images lie 11.2 Å apart. There, at one mean-value k-point, away from Γ, VASP relaxed 20 defect structures with PBEsol, and then, with r²SCAN, the best at each charge that the defect held. A relaxation stops, often at its first step in the second functional, once it is predicted to gain under 4 meV more in the first or 8 meV in the second, and that gain is counted. One that runs out of steps may have up to 50 meV left. The size correction (after Kumagai and Oba) uses a static permittivity of 29 to 53 by axis.", "Only its likeliest places were calculated, so a lower one may have been missed. Only the nearest neighbours are listed, so longer bonds may be left out. HSE06 often makes so wide a gap too narrow, by a few tenths of an eV or, in the widest, by over 2 eV, so levels may lie further from one edge or both than is given, and one just inside the true gap may be missed. The edges' error also passes into the formation energies of charged states, and of those with a shallow or localised carrier.", "The remaining notes are on the crystal's structure and ground state.", "The gap in r²SCAN is typically 20 to 30% too narrow, by our tests."], "caution": "Some of these results are doubtful; see the notes after them.", "structure": {"cell": {"a": 5.771, "b": 8.013, "c": 5.579}, "sites": [["Ca", "4c", 0.0516, 0.25, 0.4862], ["Zr", "4a", 0, 0, 0], ["O", "4c", 0.4583, 0.25, 0.6078], ["O", "8d", 0.2002, 0.5573, 0.6975]], "relaxed_in": "r²SCAN", "starting_structure": "a measured one from the Crystallography Open Database"}, "values": {"host_band_gap_eV": 5.64, "stable_charges": [1, -1], "transition_levels": [{"charges": "+1/-1", "above_valence_band_eV": 4.22, "below_conduction_band_eV": 1.42}], "formation_energy_with_fermi_level_at_valence_band_top_eV": {"+1": -2.12, "-1": 6.33}, "formation_energy_with_fermi_level_in_mid_gap_eV": 0.71, "growth_for_these_energies": {"favours_the_defect": "most", "chemical_potentials_from_elements_at_0_K_eV": {"H": -0.71}, "in_equilibrium_with": ["H₂ gas at 1000 K and 1 bar"]}}, "ground_state": {"method": "r²SCAN", "program": "our DFT code", "energy_above_hull_meV_per_atom": 0, "magnetic_order": "none"}, "notes_on_the_results": {"notes": ["Aligned by the mean electrostatic potential, HSE06's valence-band top lies 0.73 eV below r²SCAN's, and its conduction-band bottom 0.34 eV above r²SCAN's, whose gap is 4.57 eV with the supercell's settings. Unless it is said below, a deep level stays put while those edges move, so its depth changes by that edge's shift.", "With r²SCAN, VASP also relaxed the states that are stable or nearly so in a larger supercell, of 200 atoms whose images lie 14.9 Å apart, and corrected them likewise. That changed their energies by 0.00 eV at +1, 0.00 eV at 0 and +0.03 eV at −1. The results include those changes, while the structures and any other state's energy are the first cell's. Counting from the valence-band top, the first cell alone gave (+1/−1) at 4.21 eV.", "The level (+1/−1) takes more than one electron at once (negative U), and there the charge 0 lies 1.19 eV higher with its electron self-trapped (and its self-interaction taken out).", "At a charge of +1, it has 1 O at 1.00 Å. At a charge of −1, it has 2 Zr at 2.06 Å, 1 Ca at 2.15 Å and 3 O at 2.15 to 2.27 Å.", "These further numbers aren't settled. The distortion that traps the electron costs 0.89 eV, so that its light would peak at 4.52 eV.", "With the Fermi level at the valence-band top, the formation energy is 3.30 eV at a charge of 0. By these runs that charge is never stable.", "H₂ is taken as no richer than at 1000 K and 1 bar, and all else is at 0 K. Steam and hydrogen's other gaseous compounds are counted only as solids at 0 K, so in a crystal that hydrogen reduces easily the true formation energy is higher. With the Fermi level less than 2.12 eV above the valence-band top its energy is below zero, so it would form until it had pushed the Fermi level back.", "The remaining notes are on the crystal's structure and ground state.", "Learned potentials relaxed some other structures of this formula and put them higher, and DFT didn't calculate them, so one may still be lower."]}, "run_times": {"this_property": ["Our DFT code, r²SCAN single point (20 atoms, 36 k-points): 9 s on 4 vCPUs (Intel Xeon 6975P-C).", "Our DFT code, HSE06 single point with band energies (20 atoms, 24 k-points, bands at 5 k-points): 79 s on 16 vCPUs (Intel Xeon).", "Our DFT code, r²SCAN single point with band energies (20 atoms, 90 k-points, bands at 4 k-points): 9 s on 4 vCPUs (AMD EPYC 9R45).", "Our DFT code, r²SCAN DFPT Γ-point phonons, permittivity and Born charges with their ground state (20 atoms, 36 k-points, further k-points of its own for the field's response): 32 s on 16 vCPUs (AMD EPYC).", "pydefect, finite-size charge corrections, 25 runs: 2 to 4 s each on 4 vCPUs, summing to 69 s.", "Its runs, timed or not, include those on the perfect crystal, and any on an element, but not those behind its hull of competing phases."]}}